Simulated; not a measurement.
{"formula": "LaCeH2Cl4", "space_group": "P-6m2", "property": "magnetic ground state among collinear orders", "method": {"name": "r²SCAN+rVV10", "program": "dft", "known_error": "On compounds of Ce, Yb and the actinides in our tests, it told rightly whether a magnet has a net moment or is an antiferromagnet in 29 of 41, and gave moments to 30 of 43 that have no magnetic order. Its competing phases and elements may have used any of our builds. Put on one zero, their energies agreed within 0.13 meV per atom in nine of ten, but about one magnetic run in fifty ended in another state."}, "notes": ["The moments are spins alone, and a site's is that within a sphere whose radius is about 0.4 of its atom's shortest bond.", "r²SCAN leaves the 4f electron of trivalent Ce at the Fermi level, which can make an insulator a metal. A partly filled 4f shell has several states in r²SCAN, and a calculation can end in one that is up to 0.1 eV per atom above the lowest.", "The moment on Ce is the spin alone, without the orbital moment, which opposes the spin and is usually larger."], "caution": "Some of these results are doubtful; see the notes after them.", "values": {"magnetic_order": "antiferromagnetic", "kind_of_order_is_decided_in_this_method": false, "net_moment_μB_per_formula_unit": 0.0, "site_moments_μB": {"Ce": [0.93, -0.93]}, "list_of_orders": [{"order": "the ground state's order (spins opposed in 2/3 of the Ce–Ce pairs at 3.99 Å, 1/3 at 6.91 Å and all at 12.88 Å)", "energy_meV_per_magnetic_atom": -141}, {"order": "spins opposed in 2/3 of the Ce–Ce pairs at 3.99 Å, 2/3 at 6.91 Å and all at 12.88 Å", "energy_meV_per_magnetic_atom": -139}, {"order": "spins opposed in 2/3 of the Ce–Ce pairs at 3.99 Å, 2/3 at 6.91 Å and none at 12.88 Å", "energy_meV_per_magnetic_atom": -139}, {"order": "parallel spins", "energy_meV_per_magnetic_atom": 0}]}, "structure": {"cell": {"a": 4.001, "c": 12.846}, "sites": [["La", "1a", 0, 0, 0], ["Ce", "1b", 0, 0, 0.5], ["H", "1c", "1/3", "2/3", 0], ["H", "1f", "2/3", "1/3", 0.5], ["Cl", "2h", "1/3", "2/3", 0.3631], ["Cl", "2i", "2/3", "1/3", 0.1393]], "relaxed_in": "r²SCAN+rVV10", "starting_structure": "a calculated one from the Open Quantum Materials Database"}, "ground_state": {"method": "r²SCAN+rVV10", "program": "dft", "energy_above_hull_meV_per_atom": 1}, "notes_on_the_results": {"notes": ["By their coarse meshes of k-points, the list's energies can be several meV off.", "The magnetic order is undecided, since the states that were compared may fill their orbitals differently. The values are for the one that ends lowest. Spins are opposed in 2/3 of the Ce–Ce pairs at 4.00 Å.", "This is the lowest state found from six collinear starts. The list's distances and energies, per Ce, are from rougher runs with fewer k-points, on the structure relaxed from parallel spins. With the two compared states relaxed and with the full k-points, this state lies 143 meV per Ce below parallel spins. The list leaves out further states, from 0.0 up.", "In our runs on such 4f spins, the parallel order and the best opposed one mostly lie within a few meV, so a difference this large probably comes from another filling of the 4f orbitals. So the order is in doubt.", "Beside the open 4f shell of trivalent Ce, the gap in r²SCAN+rVV10 usually opens at the 4f levels, and one of this size was typically a third of HSE06's in our tests."]}}